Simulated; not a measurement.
{"formula": "Na2ZrSi4O11·2H2O", "space_group": "P2_1/c", "property": "electric field gradients and quadrupole couplings", "method": {"name": "r²SCAN", "program": "dft", "known_error": "In our tests on 74 crystals, 83 quadrupole couplings of various elements lay typically 10% from the measured ones, and within 25% four times in five, though small ones can be far off."}, "notes": ["The gradients are for atoms at rest. Vzz is the tensor's principal value of largest size. A coupling is the size of eQVzz/h, for the isotope's tabulated quadrupole moment Q (Stone, IAEA, INDC(NDS)-0833, 2021). A site's number counts its element's sites in the structure's order.", "Our tests had no ²H. Where water or a CH₃, NH₃ or NH₄ group turns, a measured coupling is an average, and can be far smaller.", "The remaining notes are on the crystal's structure and ground state.", "The gap in r²SCAN is typically 20 to 30% too narrow, by our tests."], "caution": "Some of these results are doubtful; see the notes after them.", "structure": {"cell": {"a": 9.187, "b": 8.819, "c": 7.566, "beta": 113.33}, "sites": [["Na", "4e", 0.2062, 0.1873, 0.7127], ["Zr", "2a", 0, 0, 0], ["H", "4e", 0.3445, 0.1114, 0.1061], ["H", "4e", 0.4813, 0.21, 0.0918], ["Si", "4e", 0.1687, 0.6569, 0.1995], ["Si", "4e", 0.3185, 0.5585, 0.9133], ["O", "2d", 0.5, 0, 0.5], ["O", "4e", 0.0286, 0.7333, 0.5643], ["O", "4e", 0.1153, 0.533, 0.3165], ["O", "4e", 0.2155, 0.0425, 0.2308], ["O", "4e", 0.25, 0.5537, 0.081], ["O", "4e", 0.3153, 0.7363, 0.847], ["O", "4e", 0.3666, 0.1996, 0.0437]], "relaxed_in": "r²SCAN", "starting_structure": "a calculated one from the Materials Project"}, "values": {"sites": {"Na": {"Vzz_1e21_V_per_m2": 1.05, "asymmetry": 0.26, "Vzz_axis": "at 88° to its shortest bond (to O)", "isotope": "23Na", "quadrupole_coupling_size_MHz": 2.63, "highest_NQR_line_MHz": 1.33}, "Zr": {"Vzz_1e21_V_per_m2": 5.89, "asymmetry": 0.61, "isotope": "91Zr", "quadrupole_coupling_size_MHz": 25.1, "highest_NQR_line_MHz": 7.08}, "H1": {"Vzz_1e21_V_per_m2": 3.84, "asymmetry": 0.12, "isotope": "2H", "quadrupole_coupling_size_MHz": 0.265, "highest_NQR_line_MHz": 0.207}, "H2": {"Vzz_1e21_V_per_m2": 3.7, "asymmetry": 0.13, "isotope": "2H", "quadrupole_coupling_size_MHz": 0.255, "highest_NQR_line_MHz": 0.2}, "Si1": {"Vzz_1e21_V_per_m2": -3.01, "asymmetry": 0.71}, "Si2": {"Vzz_1e21_V_per_m2": -2.06, "asymmetry": 0.39}, "O1": {"Vzz_1e21_V_per_m2": 10.2, "asymmetry": 0.02, "isotope": "17O", "quadrupole_coupling_size_MHz": 6.31, "highest_NQR_line_MHz": 1.89}, "O2": {"Vzz_1e21_V_per_m2": 5.22, "asymmetry": 0.17, "isotope": "17O", "quadrupole_coupling_size_MHz": 3.23, "highest_NQR_line_MHz": 0.965}, "O3": {"Vzz_1e21_V_per_m2": 5.26, "asymmetry": 0.08, "isotope": "17O", "quadrupole_coupling_size_MHz": 3.26, "highest_NQR_line_MHz": 0.976}, "O4": {"Vzz_1e21_V_per_m2": 5.06, "asymmetry": 0.17, "isotope": "17O", "quadrupole_coupling_size_MHz": 3.13, "highest_NQR_line_MHz": 0.935}, "O5": {"Vzz_1e21_V_per_m2": 8.76, "asymmetry": 0.19, "isotope": "17O", "quadrupole_coupling_size_MHz": 5.42, "highest_NQR_line_MHz": 1.61}, "O6": {"Vzz_1e21_V_per_m2": 7.93, "asymmetry": 0.54, "isotope": "17O", "quadrupole_coupling_size_MHz": 4.91, "highest_NQR_line_MHz": 1.4}, "O7": {"Vzz_1e21_V_per_m2": -13.6, "asymmetry": 0.83, "isotope": "17O", "quadrupole_coupling_size_MHz": 8.42, "highest_NQR_line_MHz": 2.29}}}, "ground_state": {"method": "r²SCAN", "program": "dft", "energy_above_hull_meV_per_atom": 0, "magnetic_order": "none"}, "notes_on_the_results": {"notes": ["Where the asymmetry is near 1, Vzz's sign and axis say little."]}, "run_times": {"this_property": ["r²SCAN single point with electric field gradients (48 atoms, 72 k-points): 18 s on 16 vCPUs (Intel Xeon)."]}}